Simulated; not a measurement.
{"formula": "PdSe2", "space_group": "R-3m", "property": "band gap", "method": {"name": "HSE06, without phonons or spin–orbit coupling", "program": "dft", "known_error": "In our tests HSE06 closed several narrow gaps, of up to 0.3 eV, and an optical one of 0.75 eV. A zero can also be false where the real crystal has a lower symmetry."}, "notes": ["The calculation keeps the crystal's symmetry, so it could miss a gap that needs orbitals or charges to order, or atoms to pair."], "structure": {"cell": {"a": 3.71, "c": 31.655}, "sites": [["Pd", "3a", 0, 0, 0], ["Pd", "3b", 0, 0, 0.5], ["Se", "6c", 0, 0, 0.1252], ["Se", "6c", 0, 0, 0.2917]], "relaxed_in": "r²SCAN+rVV10", "starting_structure": "a calculated one from the Alexandria database"}, "values": {"band_gap_eV": 0.0}, "measured": ["Measured on PdSe2 (orthorhombic, Pbca): band gap 0.4 eV (polycrystal, thermal gap, p-type).", "Measured on PdSe2 (distorted pyrite-type orthorhombic, Pbca): band gap 0.4 eV.", "Measured on PdSe2 (Pbca): band gap 0.4 eV (powder, resistivity)."], "ground_state": {"method": "r²SCAN+rVV10", "program": "dft", "energy_above_hull_meV_per_atom": 19, "band_gap_eV": 0.0, "magnetic_order": "none"}, "notes_on_the_results": {"notes": ["The remaining notes are on the crystal's structure and ground state.", "The crystal's relaxation began in space group C2/m with 6 atoms in the primitive cell, and ended within 0.03 Å of the higher symmetry of space group R-3m.", "The crystal lies 19 meV per atom above another structure of this formula, one built by analogy with a form of PtSe₂, in space group P-3m1.", "Another structure of this formula, a measured one (COD 1539273) in space group Pbca, lies 11 meV per atom below the crystal."]}, "run_times": {"this_property": ["HSE06 single point with band energies (6 atoms, 120 k-points, bands at 8 k-points): 30 s on 16 vCPUs (AMD EPYC).", "HSE06 single point (6 atoms, 120 k-points): 17 s on 16 vCPUs (AMD EPYC).", "Together these used 13 vCPU-minutes."]}}